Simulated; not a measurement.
{"formula": "CsCdAsSe3", "space_group": "P2_1/c", "property": "point defect", "of": {"defect": "Sn on As's site"}, "method": {"name": "HSE06 supercell at one k-point, with the atoms held where r²SCAN+rVV10 left them after a search in PBEsol, and corrected for its size", "program": "VASP 6.6.1, with our DFT code for the band gap and the permittivities, and pydefect 0.10.1 for the correction", "known_error": "Twenty donors' levels were 0.13 eV from measured ones on average, but the eight deeper than 0.1 eV were 0.3 off and the worst 1.2; it binds localised holes less deeply than our study in r²SCAN, by up to 2 eV in the widest gaps."}, "notes": ["Charges from +1 to −1 were calculated, in a supercell of 48 atoms whose images lie 12.5 Å apart. There, at one mean-value k-point, away from Γ, VASP relaxed nine defect structures with PBEsol, and then, with r²SCAN+rVV10, the best at each charge that the defect held. A relaxation stops, often at its first step in the second functional, once it is predicted to gain under 4 meV more in the first or 8 meV in the second, and that gain is counted. One that runs out of steps may have up to 50 meV left. The size correction (after Kumagai and Oba) uses a static permittivity of 6.5 to 10.5 by axis.", "Only the nearest neighbours are listed, so longer bonds may be left out.", "The remaining notes are on the crystal's structure and ground state.", "The gap in r²SCAN+rVV10 is typically 20 to 30% too narrow, by our tests."], "caution": "Some of these results are doubtful; see the notes after them.", "structure": {"cell": {"a": 10.377, "b": 6.886, "c": 14.674, "beta": 132.18}, "sites": [["Cs", "4e", 0.1169, 0.207, 0.1818], ["Cd", "4e", 0.4818, 0.1714, 0.1425], ["As", "4e", 0.4027, 0.6441, 0.0321], ["Se", "4e", 0.2085, 0.1148, 0.4719], ["Se", "4e", 0.2535, 0.6848, 0.3446], ["Se", "4e", 0.3387, 0.6533, 0.6341]], "relaxed_in": "r²SCAN+rVV10", "starting_structure": "a measured one from the Crystallography Open Database"}, "values": {"host_band_gap_eV": 2.83, "stable_charges": [1, 0, -1], "transition_levels": [{"charges": "+1/0", "above_valence_band_eV": 0.85, "below_conduction_band_eV": 1.98}, {"charges": "0/-1", "above_valence_band_eV": 1.14, "below_conduction_band_eV": 1.69}]}, "ground_state": {"method": "r²SCAN+rVV10", "program": "our DFT code", "energy_above_hull_meV_per_atom": 0, "magnetic_order": "none"}, "notes_on_the_results": {"notes": ["VASP then ran HSE06 on four of the defect's structures and on the perfect cell, with the atoms held. Those are the states that were stable in r²SCAN or might become so, and the hybrid hasn't tested any other charge. The valence-band top is the perfect cell's highest level, moved by r²SCAN's step from its k-point to the true top, and the gap of 2.8 eV is HSE06's by our DFT code.", "As the Fermi level rises through the gap, the defect's charge goes from +1 to 0, then −1. (+1/0) lies 0.85 eV above the valence-band top and 1.98 eV below the conduction-band bottom. (0/−1) lies 1.14 eV above the valence-band top and 1.69 eV below the conduction-band bottom.", "Counting from the valence-band top, the study from r²SCAN+rVV10's energies, in the same gap, has (+1/0) unsettled at 0.52 eV; (0/−1) at 1.24 eV. That study's energy at a charge of 0 isn't plain r²SCAN's, whose self-interaction tends to spread a carrier. The trapped hole's energy is taken from its orbital, as calculated in the same structure without that carrier.", "At a charge of −1, it has 3 Se at 2.62 to 2.70 Å, where As had 3 Se at 2.37 to 2.44 Å. At a charge of 0, with one unpaired electron and 55% of the atoms' spin on one Sn and one Se, it has 3 Se at 2.53 to 2.60 Å, where As had 3 Se at 2.37 to 2.44 Å. At a charge of +1, it has 3 Se at 2.47 to 2.53 Å and 1 As at 2.92 Å, where As had 3 Se at 2.37 to 2.44 Å, and lies 0.6 Å off the site, and 2 Se atoms have moved 0.6 to 0.7 Å off their sites.", "With self-interaction taken out, the study in r²SCAN traps a hole 1.24 eV from the valence-band top, at a charge of 0. Methods can differ by half an eV or more on such a carrier, even on one structure.", "At a charge of +1 at least one starting structure didn't settle, or rearranged the whole cell, and is left out.", "HSE06 often makes so wide a gap too narrow, by a few tenths of an eV or, in the widest, by over 2 eV, so levels may lie further from one edge or both than is given, and one just inside the true gap may be missed."]}, "run_times": {"this_property": ["Our DFT code, r²SCAN single point (24 atoms, 18 k-points): 27 s on 4 vCPUs (AMD EPYC).", "Our DFT code, r²SCAN single point (24 atoms, 54 k-points): 19 s on 16 vCPUs (AMD EPYC).", "Our DFT code, r²SCAN single point with band energies, 4 runs (24 atoms): from 15 s (45 k-points, bands at 4 k-points) to 35 s (18 k-points, bands at 58 k-points) on 16 vCPUs, summing to 1.7 min.", "Our DFT code, HSE06 single point with band energies (24 atoms, 18 k-points, bands at 3 k-points): 6.3 min on 32 vCPUs (Intel Xeon).", "Our DFT code, r²SCAN DFPT Γ-point phonons, permittivity and Born charges with their ground state (24 atoms, 24 k-points, further k-points of its own for the field's response): 8.0 min on 16 vCPUs (Intel Xeon).", "pydefect, finite-size charge corrections, 17 runs: 2 to 3 s each on 4 vCPUs (AMD EPYC), summing to 38 s.", "Its runs, timed or not, include those on the perfect crystal, and the semilocal search for the defect's structures."]}}